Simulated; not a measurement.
{"material": "amorphous Ge₃₄Sb₁₂Te₅₄", "nominal_atomic_percent": {"Ge": 34.0, "Sb": 12.0, "Te": 54.0}, "how_its_cells_were_made": "A learned potential (a NEP) cooled 6 melts of about 100 atoms (starting temperature 1200 K) at 2.1 to 6.3 K/ps, under 0.3 GPa, and another, PET-MAD, annealed them. VASP, in r²SCAN+rVV10 without spin, then relaxed each glass's atoms and volume at 0 K. The melts were cooled under a load, which was chosen to bring six trial glasses near their measured densities. So fast a quench leaves more disorder than a real glass has, and the composition may really crystallise or unmix.", "cell": "Number 3 of 6. One cell's values scatter about the glass's.", "atoms_in_the_cell": {"Ge": 34, "Sb": 12, "Te": 54}, "structure": {"method": "A learned potential's quench, last relaxed in r²SCAN+rVV10 by our DFT code.", "cubic_cell_side_angstrom": 14.782, "positions_angstrom": {"Ge": [[2.52, 0.16, 2.93], [11.62, 6.2, 12.61], [11.06, 4.23, 4.35], [1.07, 0.42, 14.21], [7.35, 11.99, 0.55], [12.09, 14.65, 7.51], [0.29, 7.48, 12.07], [6.73, 8.67, 8.83], [1.79, 11.46, 4.84], [14.47, 4.88, 5.21], [8.63, 5.05, 14.63], [9.95, 5.38, 9.65], [3.38, 11.63, 0.52], [14.25, 12.38, 4.31], [12.61, 14.14, 12.9], [6.42, 6.48, 11.15], [4.08, 4.99, 2.08], [3.41, 4.08, 13.31], [12.44, 1.37, 5.53], [7.43, 4.57, 12.51], [11.24, 8.8, 5.63], [14.49, 14.53, 10.7], [10.66, 13.32, 14.32], [5.31, 11.45, 12.08], [0.25, 3.9, 1.67], [3.21, 4.58, 9.03], [0.9, 8.77, 1.49], [7.78, 5.82, 2.97], [13.34, 14.67, 2.56], [9.74, 14.23, 8.14], [7.93, 12.43, 11.36], [6.24, 0.56, 6.4], [1.22, 11.08, 11.96], [13.63, 3.31, 12.57]], "Sb": [[4.19, 11.44, 8.16], [11.35, 10.03, 1.87], [5.35, 4.66, 5.9], [2.01, 7.74, 5.76], [12.28, 10.18, 11.88], [5.7, 12.24, 3.77], [11.1, 11.52, 5.77], [4.59, 2.41, 8.32], [8.54, 12.07, 7.03], [3.82, 0.39, 10.45], [7.31, 2.2, 9.89], [2.1, 1.56, 7.03]], "Te": [[8.64, 1.75, 7.27], [3.67, 13.28, 5.52], [4.75, 6.1, 14.57], [0.82, 3.68, 8.47], [3.53, 5.9, 11.26], [11.17, 4.41, 14.47], [9.42, 8.08, 7.64], [6.81, 13.92, 13.42], [9.32, 9.62, 3.81], [1.6, 6.21, 2.57], [2.97, 9.8, 3.1], [3.02, 3.46, 4.79], [4.06, 6.7, 7.65], [1.6, 10.16, 7.17], [0.72, 13.12, 1.87], [11.1, 12.83, 2.1], [13.62, 9.77, 3.64], [8.62, 7.4, 1.07], [5.44, 2.03, 4.19], [3.15, 13.01, 12.83], [12.84, 5.64, 3.08], [8.95, 10.3, 9.36], [5.83, 9.83, 6.53], [13.06, 5.28, 10.63], [13.22, 1.19, 0.12], [7.74, 14.08, 4.47], [2.56, 2.11, 0.92], [0.33, 5.06, 14.01], [5.57, 10.12, 14.5], [6.05, 13.59, 9.43], [5.46, 6.76, 3.76], [14.22, 9.34, 10.11], [7.12, 4.99, 9.02], [4.27, 9.59, 10.42], [10.65, 1.74, 3.59], [0.05, 1.4, 4.5], [9.53, 3.2, 11.43], [7.8, 3.49, 1.8], [12.28, 3.8, 6.66], [13.05, 1.51, 9.27], [13.91, 11.83, 13.71], [5.75, 2.56, 12.66], [1.77, 13.91, 8.89], [14.3, 7.08, 6.78], [10.04, 14.14, 10.72], [9.02, 5.59, 5.25], [8.94, 0.57, 14.45], [4.75, 13.84, 1.62], [12.99, 8.14, 13.8], [2.09, 9.05, 13.58], [9.38, 11.08, 13.69], [1.12, 1.81, 11.8], [9.53, 7.33, 11.58], [13.2, 12.35, 7.67]]}}, "density": {"method": "The volume that VASP's r²SCAN+rVV10 gave after the learned potential's quench.", "known_error": "It was about 4% under the measured density in 32 chalcogenide glasses and films.", "g_per_cm3": 5.56}, "thermal_conductivity": {"method": "Calculated by the harmonic theory of Allen and Feldman, in r²SCAN+rVV10 without spin, by our plane-wave PAW DFT code. That relaxed the cell's atoms again at its volume, to 0.003 eV/Å, and found its force constants by perturbation theory, at 300 eV and Γ. They were interpolated to 4×4×4 wavevectors, with the long-ranged forces of the Born charges. A mode's diffusivity sums its couplings to the others by the heat flux, and we gave that sum's delta function a Gaussian's standard deviation of 0.3 meV, which is four spacings of the lower half of the modes. The modes have Bose–Einstein statistics, and the structure is frozen at every temperature. Anharmonicity, the long free paths of sound waves, any electrons' heat and a film's interfaces are left out.", "known_error": "It usually reads low, and it failed its check on changes. For about 35 chalcogenide glasses and films at room temperature, it gave a median of about 0.75 of the measured value, and 0.6 to 1.15 for eight in ten. Most bulk selenides read about 0.7, as did Ge₂Sb₂Te₅, the best-measured film, while one laboratory's films and two Te-rich glasses mostly read high. It followed the changes among bulk Ge–Ga–Se glasses, but among like tellurides it did worse than assuming none. Other temperatures are unchecked, and many such glasses soften or crystallise below 600 K.", "at_300_k_w_per_m_k": 0.16, "along_x_y_and_z_at_300_k_w_per_m_k": [0.169, 0.141, 0.172], "by_temperature_w_per_m_k": {"100 K": 0.149, "150 K": 0.156, "200 K": 0.159, "250 K": 0.16, "300 K": 0.16, "400 K": 0.161, "500 K": 0.162, "600 K": 0.162}}, "dielectric_response": {"method": "Perturbation theory in r²SCAN+rVV10 by our DFT code, on one shifted k-point, with the ions' part from the harmonic modes at Γ. One soft mode can dominate that part in a cell.", "known_error": "These weren't checked against measurements, and defect levels in a quenched cell's gap can inflate them. In 99 chalcogenide cells the electronic constant was a median 6% above that of a method in VASP, and the static one 9%. In this cell, the program warned that the k-points may be too few for this response.", "electronic_dielectric_constant": 21.3, "static_dielectric_constant": 41.4, "mean_born_charges_e": {"Ge": 2.28, "Sb": 2.77, "Te": -2.05}}, "notes_on_the_results": {"remarks": ["6 of the 6 melts showed Bragg peaks at first, and ended amorphous only when cooled again, faster."]}, "run_times": ["r²SCAN+rVV10 relaxation, perturbation theory with a field and Allen–Feldman sums in our DFT code (100 atoms): 3,284 s on 16 vCPUs (AMD EPYC)."]}